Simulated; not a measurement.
{"formula": "FeCoPt3", "space_group": "P2_1/m", "property": "magnetocrystalline anisotropy and orbital moments", "method": {"name": "r²SCAN with spin–orbit coupling, in the projected form, by second variation, summed by tetrahedra, without the spins' canting", "program": "dft", "known_error": "On 20 ferromagnetic metals in our tests, given their measured structures and orders, it had the measured easy direction for 16 and the anisotropy constant within a factor of two for 10, but another order can reverse its sign. r²SCAN has no unique form for spins that can tilt. On 60 random magnets with small cells, in the DFT code but with smearing, older PAW data and coarser k-meshes, the spin–orbit part in its multicollinear form, which we trust less, differed from the projected form's by a median of 21%, and had the other sign for 6."}, "notes": ["The anisotropy field is 2K/M, the magnetic hardness is √(K/μ₀M²), and the bound on the energy product is for a coercivity as large as that field.", "With so heavy an element, second variation can be a third off a self-consistent result.", "The anisotropy is for 0 K, and includes the dipolar energy. We haven't tested the orbital moments against measurements.", "An element's sites are numbered as they come in the structure.", "The remaining notes are on the crystal's structure and ground state.", "r²SCAN puts the magnetic metals Cr, Fe and Co too low in energy beside many of their compounds, so one that has been made can seem unstable, most of all where that element is among its competing phases.", "r²SCAN can give a metal moments that are too large, or that the real one lacks, and can choose the wrong order."], "structure": {"cell": {"a": 4.702, "b": 4.388, "c": 7.164, "beta": 108.86}, "sites": [["Fe", "2e", 0.2306, 0.25, 0.2978], ["Co", "2e", 0.6194, 0.25, 0.0966], ["Pt", "2e", 0.0492, 0.25, 0.9059], ["Pt", "2e", 0.4489, 0.25, 0.7117], ["Pt", "2e", 0.8259, 0.25, 0.4873]], "relaxed_in": "r²SCAN", "starting_structure": "a calculated one from the Alexandria database"}, "values": {"anisotropy_constant_MJ_per_m3": 0.81, "anisotropy_energy_meV_per_magnetic_atom": 0.18, "easy_axis": "b", "hard_axis": "[1 0 −0.77]", "direction_is_clear_of_the_k_point_error": true, "anisotropy_field_T": 1.9, "magnetic_hardness_parameter": 0.95, "bound_on_the_energy_product_kJ_per_m3": 224, "spin_magnetisation_T": 1.06, "orbital_moments_μB": {"spins along b": {"Fe": 0.087, "Co": 0.06, "Pt1": 0.091, "Pt2": 0.074, "Pt3": 0.062}, "spins along [1 0 0.61]": {"Fe": 0.071, "Co": 0.051, "Pt1": 0.082, "Pt2": 0.089, "Pt3": 0.07}}}, "ground_state": {"method": "r²SCAN", "program": "dft", "energy_above_hull_meV_per_atom": 53, "magnetic_order": "ferromagnetic"}, "notes_on_the_results": {"notes": ["Spin–orbit coupling is added to the collinear state by second variation. In r²SCAN the spin moments within atomic spheres are Fe 3.39, Co 2.16, Pt1 0.42, Pt2 0.39, Pt3 0.35 μB. The magnetic atoms are taken to be those of Fe and Co.", "The easiest direction is b. Spins along [1 0 0.61] cost 0.177 meV per magnetic atom more, and along [1 0 −0.77], the hardest, 0.753. The barrier between the first two is K = 0.81 MJ/m³, to within about 0.22 from the k-points and how they are summed.", "In meV per magnetic atom, the energy along [1 0 0.61] less that along b is made of +0.279 from spin–orbit coupling in second variation with smearing, −0.095 from removing the smearing and −0.007 from the dipolar fields between the atoms (without a sample's shape). Half the change in each element's spin–orbit energy is Fe +0.036, Co +0.144, Pt +0.035. That splits what two elements cause together equally between them, and would add up to the first part if second order were exact.", "Orbital moments are means over a site's atoms, projected on orthogonalised (Löwdin) atomic orbitals, in second variation, and positive where parallel to the atom's spin.", "The dipolar part is summed over the spin density of the run without spin–orbit coupling. It leaves out each atom's field on itself, taking an atom to be all the points that lie nearest to it.", "In its projected form, r²SCAN sees the spin density only along the direction that is being tested, so a tilt of the spins away from that direction has no exchange field. Symmetry lets the spins cant when they lie along some of these directions. The projected form leaves out the energy of that canting, which can exceed the whole anisotropy, and reverse its sign.", "The finest k-mesh has 7,776 points. The directions' energies are summed on it by tetrahedra, which have no smearing but converge more slowly with the k-mesh. The density, the spin and orbital moments and the elements' shares have a Gaussian smearing of 0.1 eV. The PAW data and the cutoff, of 627 eV, are the defaults of the DFT code."]}, "run_times": {"this_property": ["r²SCAN single point (10 atoms, 288 k-points, spin-polarised): 40 s on 8 vCPUs (Intel Xeon).", "NumPy and SciPy, dipolar sum over the spin density: 5 s on 8 vCPUs (Intel Xeon).", "r²SCAN single point with force-theorem magnetic anisotropy, continued from the converged state, 2 runs (10 atoms, 288 k-points, spin-polarised): 8.5 min (2,304-point k-mesh for the non-self-consistent bands) and 23 min (7,776-point k-mesh for the non-self-consistent bands) on 8 vCPUs (Intel Xeon).", "Together these used 4.3 vCPU-hours."]}}